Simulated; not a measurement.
{"formula": "MnRhPtIn", "space_group": "I-4m2", "property": "orbital make-up of the electronic states", "method": {"name": "r²SCAN, with Löwdin's projections of the states", "program": "our DFT code", "known_error": "In our tests on 61 crystals, our DFT code and VASP agreed within 0.05 eV on a centre and 1 point on a share nine times in ten, but another choice of orbitals often changes a share by 10 to 60% of itself, and typically moves a centre by 0.1 eV, or by 0.3 for an early metal's d and 0.7 for a metal's p."}, "notes": ["Our DFT code projects the states on free atoms' orbitals, made orthogonal by Löwdin's method, and our own script averages over energy, so counts and shares are approximate.", "A shell's centre is the mean energy of the middle 80% of its filled states, over all its element's atoms, and its marks are the means around their 10% and 90% points. Its count includes its share of the bonds, so a formally empty shell has one too.", "Energies are from the Fermi level, and states are counted down to −12 eV, or −17 for In 5s and In 5p. A shell may have gaps between its marks, so its centre is a mean and needn't be a level. Weight in a distant band can pull a mark far out, and the centre too.", "Densities of states are of both spins, and are converged to about 5%, except beside narrow peaks and in dips. Those at the Fermi level are averaged over about 0.1 eV, so beside a steep edge they take in its tail.", "The rest of the states lies in shells that aren't named, such as most elements' outer s, or in no orbital, as between the atoms. Most metals' empty p shells aren't projected on, so their neighbours' counts and shares take in part of that weight.", "These states are calculated without spin–orbit coupling, which would split In 5p and Pt 5d.", "The remaining notes are on the crystal's structure and ground state.", "r²SCAN can give a metal moments that are too large, or that the real one lacks, and can choose the wrong order."], "caution": "The crystal's structure or ground state is in some doubt; see the notes after the results.", "values": {"filled_shells": {"Mn 3d": {"electrons_per_atom": 5.4, "centre_eV": -3.31, "lower_mark_eV": -4.9, "upper_mark_eV": -1.5}, "Rh 4d": {"electrons_per_atom": 8.5, "centre_eV": -2.34, "lower_mark_eV": -4.7, "upper_mark_eV": -1.0}, "Pt 5d": {"electrons_per_atom": 9.1, "centre_eV": -3.68, "lower_mark_eV": -5.2, "upper_mark_eV": -1.6}, "In 5s": {"electrons_per_atom": 1.2, "centre_eV": -6.82, "lower_mark_eV": -8.8, "upper_mark_eV": -2.0}, "In 5p": {"electrons_per_atom": 2.3, "centre_eV": -4.07, "lower_mark_eV": -6.6, "upper_mark_eV": -1.1}}, "states_at_the_fermi_level_per_eV_per_atom": 0.17, "mean_states_per_eV_per_atom_in_ranges_from_the_fermi_level": {"−1.5 to 0 eV": 0.7, "−0.3 to 0 eV": 0.18, "0 to 0.3 eV": 0.2, "0 to 1.5 eV": 0.5}, "shares_at_the_fermi_level_percent": {"Rh 4d": 33, "In 5p": 25, "Pt 5d": 15, "Mn 3d": 12, "In 5s": 2, "the rest": 13}, "states_at_the_fermi_level_per_eV_per_atom_of_its_element": {"Mn 3d": 0.084, "Rh 4d": 0.22, "Pt 5d": 0.099, "In 5s": 0.011, "In 5p": 0.17}}, "structure": {"cell": {"a": 4.217, "c": 7.055}, "sites": [["Mn", "2a", 0, 0, 0], ["Rh", "2c", 0, 0.5, 0.25], ["Pt", "2d", 0, 0.5, 0.75], ["In", "2b", 0, 0, 0.5]], "relaxed_in": "r²SCAN", "starting_structure": "a calculated one from the Alexandria database"}, "ground_state": {"method": "r²SCAN", "program": "our DFT code", "energy_above_hull_meV_per_atom": 35, "magnetic_order": "antiferromagnetic"}, "notes_on_the_results": {"notes": ["Within 1.5 eV of the Fermi level the density of states, per eV and atom and averaged over about 0.1 eV, is highest (1.46) at −1.15 eV. Within 1.5 eV of the Fermi level it is lowest (0.17) at +0.05 eV.", "The remaining notes are on the crystal's structure and ground state.", "The crystal's relaxation began in space group F-43m with 4 atoms in the primitive cell, and didn't keep that symmetry.", "Against the structure on which the magnetic orders were first compared, the lowest one's relaxation strains the crystal by up to 11.0%."]}, "run_times": {"this_property": ["Our DFT code, r²SCAN single point with density of states (8 atoms, 405 k-points, 2,560-point k-mesh for the density of states, spin-polarised): 28 s on 16 vCPUs (AMD EPYC)."]}}